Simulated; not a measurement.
{"formula": "Bi2MgO6", "space_group": "P4_2/mnm", "property": "point defect", "of": {"defect": "interstitial Bi"}, "method": {"name": "HSE06 supercell at one k-point, with the atoms held where r²SCAN left them after a search in PBEsol, and corrected for its size", "program": "VASP 6.6.1, with our DFT code for the band gap and the permittivities, and pydefect 0.10.1 for the correction", "known_error": "This sort of defect wasn't checked systematically, but donors' levels deeper than 0.1 eV were 0.3 eV from measured ones on average, and anion vacancies' 0.5 eV."}, "notes": ["Charges from +3 to +1 were calculated, in a supercell of 72 atoms whose images lie 9.7 Å apart. There, at one mean-value k-point, away from Γ, VASP relaxed 14 defect structures with PBEsol, and then, with r²SCAN, the best at each charge that the defect held. A relaxation stops, often at its first step in the second functional, once it is predicted to gain under 4 meV more in the first or 8 meV in the second, and that gain is counted. One that runs out of steps may have up to 50 meV left. The size correction (after Kumagai and Oba) uses a static permittivity of 12.0 to 16.0 by axis, from our DFT code's perturbation theory with r²SCAN. That functional gives this crystal a direct gap of only 0.10 eV, so the permittivity is a rough one, from a coarse k-mesh that avoids the points of high symmetry.", "A shallow level's depth isn't the hybrid's own, since the model takes its mass and permittivity from the study in r²SCAN.", "The remaining notes are on the crystal's structure and ground state.", "The ground state's two gaps alone don't show whether spin–orbit coupling has inverted the bands."], "caution": "Some of these results are doubtful; see the notes after them.", "values": {"host_band_gap_eV": 1.04, "stable_charges": null, "transition_levels": [{"charges": "+3/+2", "above_valence_band_eV": 0.93, "below_conduction_band_eV": 0.11, "kind": "shallow donor"}, {"charges": "+2/+1", "above_valence_band_eV": 0.99, "below_conduction_band_eV": 0.05, "kind": "shallow donor"}, {"charges": "+1/0", "above_valence_band_eV": 1.02, "below_conduction_band_eV": 0.01, "kind": "shallow donor"}]}, "structure": {"cell": {"a": 4.843, "c": 9.762}, "sites": [["Bi", "4e", 0, 0, 0.333], ["Mg", "2a", 0, 0, 0], ["O", "4f", 0.3035, 0.3035, 0], ["O", "8j", 0.3075, 0.3075, 0.3344]], "relaxed_in": "r²SCAN", "starting_structure": "a calculated one from the Materials Project"}, "ground_state": {"method": "r²SCAN", "program": "our DFT code", "energy_above_hull_meV_per_atom": 14, "magnetic_order": "none"}, "notes_on_the_results": {"notes": ["VASP then ran HSE06 on two of the defect's structures and on the perfect cell, with the atoms held. Those are the states that were stable in r²SCAN or might become so, and the hybrid hasn't tested any other charge. The valence-band top is the perfect cell's highest level, moved by r²SCAN's step from its k-point to the true top, and the gap of 1.0 eV is HSE06's by our DFT code. These values leave out spin–orbit coupling, which widens the ground state's gap by 0.04 eV.", "The study in r²SCAN has these doubts. A separate search, for the crystal's doping limits, found this defect lower, with a formation energy at the valence-band top of −1.36 eV at a charge of +5 and −0.56 eV at +4. So which charges are stable isn't settled, nor is any level or energy that this undercuts. The hybrid ran only on its structures, so a level beside a charge of +5 and +4 isn't settled here either.", "As the Fermi level rises through the gap, the defect's charge seems to go from +3 to +2, then +1, then 0. (+3/+2) is shallow: no deeper state of its electron was found, and a hydrogen-like model with a calculated band mass of 0.18 free-electron masses binds it by roughly 0.11 eV. (+2/+1) is shallow: no deeper state of its electron was found, and a hydrogen-like model with a calculated band mass of 0.18 free-electron masses binds it by roughly 0.047 eV. (+1/0) is shallow: no supercell had that charge, and a hydrogen-like model with a calculated band mass of 0.18 free-electron masses binds it by roughly 0.012 eV. No negative state was found to be stable in the gap.", "Counting from the valence-band top, the study from r²SCAN's energies, in the same gap, has (+3/+2) shallow, about 0.11 eV from the conduction-band bottom by a hydrogen-like model; (+2/+1) shallow, about 0.047 eV from the conduction-band bottom by a hydrogen-like model; (+1/0) shallow, about 0.012 eV from the conduction-band bottom by a hydrogen-like model.", "At a charge of +3, it has 6 O at 2.06 to 2.14 Å.", "At a charge of +3 a carrier has a wide orbital, which in so small a cell gains up to 0.14 eV too much by exchange with itself, so it may be bound that much less.", "No run was made at a charge of 0, so a deeper state there isn't ruled out. No run was made at a negative charge, since the search stops where PBEsol shows no level of the defect's own for more electrons, so such a state isn't ruled out. The search stops at a charge of +3, though the defect has more electrons to lose. So a level may be missing where the Fermi level is low.", "Only its likeliest places were calculated, so a lower one may have been missed. With so narrow a gap in r²SCAN the bands are far from parabolic, so the band mass is rough, and so is a shallow level's depth. Only the nearest neighbours are listed, so longer bonds may be left out.", "In r²SCAN the crystal's bands meet or nearly do, so its step to the valence-band top is rough.", "The remaining notes are on the crystal's structure and ground state.", "In r²SCAN, a gap as narrow as this crystal's is often half the real one, or less."]}, "run_times": {"this_property": ["Our DFT code, HSE06 single point (18 atoms, 64 k-points): 32 s on 16 vCPUs (AMD EPYC).", "Our DFT code, r²SCAN single point with band energies (18 atoms, 72 k-points, bands at 4 k-points): 19 s on 4 vCPUs (Intel Xeon).", "Our DFT code, r²SCAN DFPT permittivity and Born charges with their ground state (18 atoms, 75 k-points): 2.5 min on 16 vCPUs (AMD EPYC).", "Our DFT code, r²SCAN DFPT Γ-point phonons with their ground state (18 atoms, 75 k-points): 15 min on 16 vCPUs (AMD EPYC).", "pydefect, finite-size charge corrections, 18 runs: 2 to 3 s each on 4 vCPUs (AMD EPYC), summing to 41 s.", "Its runs, timed or not, include those on the perfect crystal, and the semilocal search for the defect's structures."]}}